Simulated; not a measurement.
{"formula": "DyPtIn", "space_group": "P-62m", "property": "plasma frequency and Fermi velocity", "method": {"name": "r²SCAN", "program": "Our DFT code and BoltzTraP2 26.3.1", "known_error": "In our tests on 28 metals, its plasma frequencies missed the measured ones by 13% in the median and were mostly too high, most of all in the magnets Fe and FeSn, at 1.7 and 2.6 times the measured."}, "notes": ["BoltzTraP2 interpolated the bands from 247 irreducible k-points. The sums over the Fermi surface are at 300 K, without spin–orbit coupling. The plasma frequency is Drude's, unscreened. All electrons are taken to have one mean free path λ, which isn't calculated. Correlations that make electrons heavier are left out.", "The remaining notes are on the crystal's structure and ground state.", "Dy is calculated as trivalent, with its 4f electrons held in the core, so their moment and levels are left out. Its PAW file is pslibrary's, regenerated with an added f projector that was set by agreement with VASP.", "The ground state's values with spin–orbit coupling are our DFT code's without it, plus the changes that VASP finds in r²SCAN, since our DFT code can't add it with our PAW files that hold 4f electrons in the core."], "caution": "The crystal's structure or ground state is in some doubt; see the notes after the results.", "structure": {"cell": {"a": 7.626, "c": 3.84}, "sites": [["Dy", "3f", 0.4064, 0, 0], ["Pt", "1a", 0, 0, 0], ["Pt", "2d", "1/3", "2/3", 0.5], ["In", "3g", 0.7397, 0, 0.5]], "relaxed_in": "r²SCAN", "starting_structure": "a measured one from the Crystallography Open Database"}, "values": {"plasma_frequency_eV": 3.83, "rms_fermi_velocity_1e5_m_per_s": 3.75, "resistivity_times_mean_free_path_1e-16_ohm_m2": 15.7, "lowest_plasma_frequency_eV": 3.17, "highest_plasma_frequency_eV": 4.9, "resistivity_times_mean_free_path_along_best_axis_1e-16_ohm_m2": 9.35, "resistivity_times_mean_free_path_along_worst_axis_1e-16_ohm_m2": 23.7}, "ground_state": {"method": "r²SCAN", "program": "our DFT code", "energy_above_hull_meV_per_atom": 0, "magnetic_order_without_4f_moments": "none"}, "notes_on_the_results": {"notes": ["The plasma frequency is 3.17 eV in the ab plane and 4.90 along c, with a root mean square of 3.83. On their own k-mesh, these sums have 0.86 states per eV and atom at the Fermi level.", "The resistivity times λ is 23.7 × 10⁻¹⁶ Ω m² in the ab plane and 9.35 along c, with a harmonic mean of 15.7.", "The remaining notes are on the crystal's structure and ground state.", "Learned potentials relaxed some other structures of this formula and put them higher, and DFT didn't calculate them, so one may still be lower."]}, "run_times": {"this_property": ["Our DFT code, r²SCAN single point with band energies, 2 runs (9 atoms, 250 k-points): 25 s (bands at 49 k-points) and 36 s (bands at 108 k-points) on 4 vCPUs (AMD EPYC).", "Our DFT code, r²SCAN single point with band energies, 3 runs (9 atoms, 250 k-points): from 19 s (bands at 247 k-points) to 22 s (bands at 320 k-points) on 16 vCPUs (AMD EPYC), summing to 61 s.", "BoltzTraP2, band interpolation and Boltzmann transport, 3 runs (9 atoms, 6 bands): from 7 s (247 irreducible k-points) to 11 s (49 irreducible k-points) on 4 vCPUs (AMD EPYC), summing to 27 s.", "Together these used 22 vCPU-minutes."]}}